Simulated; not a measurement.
{"material": "amorphous Ba₄₀Al₃₅Hf₂₅ oxide", "family": "amorphous high-κ oxides", "design": {"base": "Hf", "second": "Ba", "second_percent": 40, "third": "Al", "third_percent": 35, "fourth": null, "fourth_percent": 0, "nitrogen": 0}, "nominal_atomic_percent": {"Al": 14.43, "Ba": 16.49, "Hf": 10.31, "O": 58.76}, "method": "One cell of this glass, which learned potentials quenched from the melt and DFT then relaxed. One cell's values scatter about the glass's. Springs kept the hot anions from pairing. So fast a quench leaves more disorder than a real glass has, and the composition may really crystallise or unmix. VASP then calculated the cells in r²SCAN+rVV10 at one k-point, without spin. A cell counts as relaxed if no force is over 0.15 eV/Å. A learned potential proposes how the ions follow a strain or a field, and directions in which it slides are pinned. That can leave one cell's modulus a fifth too high. The moduli are Voigt's averages, an upper bound. Neighbours are counted within 1.32 times the cation's usual distance to its three nearest anions, and their means are over the cations. The mean bond length averages each kind of bond's median. The formation energy is from the elements' crystals and molecules, whose runs had their own cutoff and k-meshes, with no correction. The electrons' responses are plain r²SCAN's. The spectrum is of independent electrons on a finer mesh, with the empty bands raised by HSE06's shift. Tauc's line is fitted where α is 30,000 to 200,000 per cm, and no gap is given where it ends well below the cells' lowest transitions. The index is at 633 nm, from ε∞ in a finite field, with that spectrum's dispersion.", "check_against_measurements": {"summary": "Against measurements on dense films and bulk glasses of oxides and oxynitrides, this method's mean error, and its root-mean-square error in a change, were: density 1% low and 5% (45 cases); Young's modulus 18% low and 21% (29 cases); index 1% high and 3% (34 cases); dielectric constant κ 3% low and 37% (76 cases); Tauc gap 13% low and 23% (31 cases, and 1 with no value). Over amorphous materials of all sorts, they were 1% high and 2% for 50 bond lengths, and 1% high and 13% for 53 coordination numbers. No formation energy or thermal conductivity was compared.", "properties": {"density": {"bar": "met", "least_change_taken_as_resolved": "12%"}, "Young's modulus": {"bar": "missed, with an error in a change of 21% (23% among films), against a bar of 11% and 64% for predicting no change", "least_change_taken_as_resolved": "26%"}, "refractive index": {"bar": "missed, with an error in a change of 4.1% among films, against a bar of 3.5% and 19% for predicting no change", "least_change_taken_as_resolved": "7%"}, "dielectric constant κ": {"bar": "missed, with an error in a change of 37% (45% among films), against a bar of 15% and 90% for predicting no change", "least_change_taken_as_resolved": "57%"}, "Tauc gap": {"bar": "missed, with an error in a change of 23%, against a bar of 9% and 39% for predicting no change", "least_change_taken_as_resolved": "26%"}, "mean bond length": {"bar": "missed, with an error in a change of 2.7% among films, against a bar of 2% and 22% for predicting no change", "least_change_taken_as_resolved": "4%"}, "mean coordination number": {"bar": "missed, with an error in a change of 13% (15% among films), against a bar of 10% and 69% for predicting no change", "least_change_taken_as_resolved": "17%"}}}, "atoms_in_the_cell": {"Al": 14, "Ba": 16, "Hf": 10, "O": 57}, "density_g_per_cm3": 5.623, "youngs_modulus_gpa": 72.365, "mean_coordination": 5.825, "mean_bond_length_angstrom": 2.356, "formation_energy_ev_per_atom": -3.378, "static_dielectric_constant": 13.066, "refractive_index": 1.818, "tauc_gap_ev": 5.507, "bulk_modulus_gpa": 61.466, "shear_modulus_gpa": 27.752, "electronic_dielectric_constant": 3.224, "hse06_gap_between_levels_at_gamma_ev": 4.836, "failures": [], "structure_from_the_learned_potential": {"cubic_cell_side_angstrom": 11.632, "positions_angstrom": {"Al": [[1.99, 7.646, 9.172], [10.531, 4.15, 2.722], [6.061, 2.853, 7.954], [7.44, 4.662, 3.278], [8.8, 9.187, 3.983], [3.842, 10.818, 1.339], [7.122, 7.39, 9.666], [3.271, 5.677, 0.633], [8.202, 2.067, 2.298], [4.493, 8.142, 11.16], [8.776, 5.897, 5.144], [6.438, 11.034, 3.005], [8.908, 9.714, 9.571], [0.227, 5.608, 5.263]], "Ba": [[9.557, 11.027, 1.142], [9.9, 8.163, 6.811], [3.192, 4.832, 8.294], [6.329, 0.474, 10.807], [4.867, 8.749, 7.826], [1.052, 0.906, 2.473], [0.953, 2.427, 5.976], [0.937, 8.445, 2.644], [8.823, 7.193, 1.328], [4.925, 2.629, 4.569], [6.376, 4.546, 11.445], [2.105, 2.599, 10.888], [9.611, 4.868, 8.612], [8.361, 0.631, 6.088], [5.404, 7.259, 3.372], [0.895, 10.552, 7.223]], "Hf": [[2.712, 6.872, 5.59], [6.342, 5.526, 6.898], [2.142, 10.832, 10.666], [10.474, 0.761, 9.415], [2.184, 4.335, 2.812], [3.414, 10.701, 4.727], [4.068, 0.898, 8.038], [10.157, 2.942, 0.043], [11.369, 8.714, 10.692], [0.44, 5.571, 0.039]], "O": [[0.513, 6.905, 9.85], [4.533, 6.845, 0.705], [6.079, 8.527, 10.564], [0.238, 4.563, 3.817], [3.157, 5.755, 3.935], [5.538, 11.177, 1.484], [3.577, 9.544, 0.137], [8.847, 7.473, 4.375], [2.82, 0.435, 0.556], [7.435, 3.87, 7.842], [9.037, 10.082, 5.479], [3.337, 8.729, 4.945], [4.697, 6.615, 6.241], [3.884, 11.373, 9.614], [10.636, 0.931, 7.453], [9.389, 9.071, 11.137], [6.876, 5.639, 2.003], [9.966, 2.454, 2.464], [11.047, 1.209, 11.564], [10.12, 9.422, 2.835], [2.391, 5.146, 10.837], [8.141, 2.366, 0.548], [9.555, 2.471, 9.772], [7.022, 3.002, 3.148], [6.949, 5.269, 4.846], [2.251, 7.552, 7.472], [3.653, 11.023, 6.796], [1.797, 6.118, 1.535], [1.652, 11.615, 4.949], [8.097, 6.227, 10.527], [1.514, 9.286, 9.523], [7.927, 8.639, 8.653], [5.951, 1.238, 7.223], [5.06, 3.857, 6.882], [8.658, 11.432, 9.771], [11.427, 4.075, 10.485], [7.19, 9.448, 3.201], [6.013, 6.392, 8.681], [10.264, 4.85, 1.095], [2.639, 2.181, 7.801], [11.269, 7.377, 0.565], [0.559, 10.095, 0.231], [8.129, 6.4, 6.792], [0.812, 3.525, 1.406], [3.717, 4.178, 1.448], [10.32, 5.447, 6.018], [3.578, 7.506, 9.807], [5.154, 2.454, 9.423], [10.574, 9.743, 8.944], [0.936, 0.367, 9.55], [7.857, 0.464, 2.891], [1.615, 5.052, 6.231], [2.929, 10.474, 2.763], [9.158, 4.862, 3.624], [5.243, 11.494, 4.258], [0.742, 7.26, 4.963], [2.488, 2.645, 3.794]]}}, "structure_relaxed_by_dft": {"cubic_cell_side_angstrom": 11.59, "positions_angstrom": {"Al": [[1.951, 7.616, 9.121], [10.553, 4.109, 2.688], [6.065, 2.84, 7.913], [7.45, 4.618, 3.279], [8.786, 9.162, 3.973], [3.838, 10.796, 1.326], [7.103, 7.347, 9.632], [3.246, 5.648, 0.634], [8.183, 2.036, 2.327], [4.464, 8.112, 11.12], [8.775, 5.878, 5.131], [6.426, 10.98, 3.009], [8.831, 9.701, 9.542], [0.242, 5.598, 5.253]], "Ba": [[9.467, 10.975, 1.119], [9.889, 8.162, 6.805], [3.239, 4.843, 8.282], [6.311, 0.559, 10.795], [4.857, 8.736, 7.799], [0.994, 0.845, 2.455], [0.919, 2.444, 5.959], [0.954, 8.451, 2.621], [8.798, 7.16, 1.345], [4.892, 2.606, 4.561], [6.33, 4.532, 11.378], [2.09, 2.592, 10.824], [9.606, 4.851, 8.59], [8.33, 0.704, 5.962], [5.409, 7.221, 3.338], [0.898, 10.54, 7.187]], "Hf": [[2.723, 6.844, 5.56], [6.349, 5.503, 6.867], [2.116, 10.796, 10.635], [10.413, 0.726, 9.371], [2.174, 4.288, 2.805], [3.4, 10.662, 4.704], [4.063, 0.913, 8.011], [10.097, 2.913, 0.04], [11.307, 8.7, 10.653], [0.42, 5.558, 0.028]], "O": [[0.451, 6.884, 9.773], [4.512, 6.813, 0.707], [6.056, 8.48, 10.527], [0.265, 4.533, 3.826], [3.177, 5.694, 3.919], [5.534, 11.153, 1.487], [3.553, 9.511, 0.141], [8.856, 7.445, 4.344], [2.812, 0.452, 0.551], [7.441, 3.852, 7.781], [8.99, 10.058, 5.472], [3.351, 8.692, 4.899], [4.693, 6.59, 6.224], [3.857, 11.336, 9.575], [10.585, 0.962, 7.415], [9.326, 9.006, 11.081], [6.865, 5.568, 1.991], [9.942, 2.421, 2.448], [10.982, 1.174, 11.509], [10.108, 9.422, 2.83], [2.357, 5.15, 10.791], [8.077, 2.332, 0.579], [9.474, 2.449, 9.751], [7.029, 2.954, 3.22], [6.958, 5.261, 4.833], [2.247, 7.567, 7.426], [3.628, 11.005, 6.759], [1.771, 6.071, 1.545], [1.615, 11.543, 4.917], [8.091, 6.184, 10.484], [1.478, 9.251, 9.494], [7.898, 8.594, 8.61], [5.954, 1.219, 7.201], [5.06, 3.835, 6.837], [8.56, 11.404, 9.783], [11.392, 4.03, 10.442], [7.175, 9.389, 3.176], [5.982, 6.339, 8.669], [10.216, 4.84, 1.077], [2.624, 2.19, 7.773], [11.245, 7.371, 0.567], [0.536, 10.076, 0.248], [8.12, 6.409, 6.773], [0.743, 3.505, 1.442], [3.682, 4.122, 1.408], [10.303, 5.421, 6.017], [3.539, 7.491, 9.769], [5.121, 2.484, 9.378], [10.506, 9.842, 8.944], [0.929, 0.381, 9.512], [7.86, 0.436, 2.943], [1.629, 5.055, 6.227], [2.923, 10.443, 2.744], [9.171, 4.816, 3.619], [5.239, 11.445, 4.258], [0.756, 7.241, 4.921], [2.477, 2.592, 3.776]]}}, "run_times": ["melt and quench on the learned potential PET-MAD-S 1.6 (with VASP's single points, to correct its pressure), 6 runs (97 atoms): 7,459 to 11,341 s each on 4 vCPUs (AMD EPYC).", "r²SCAN+rVV10 relaxation in VASP, 6 runs (97 atoms): 380 to 1,898 s each on 16 vCPUs (AMD EPYC, Intel Xeon).", "r²SCAN response to a field in VASP, 4 runs (97 atoms): 1,525 to 2,359 s each on 16 vCPUs (AMD EPYC).", "r²SCAN+rVV10 force constants in VASP, 4 runs (97 atoms): 795 to 1,062 s each on 16 vCPUs (AMD EPYC).", "r²SCAN+rVV10 elastic constants in VASP, 6 runs (97 atoms): 989 to 1,733 s each on 16 vCPUs (AMD EPYC, Intel Xeon).", "HSE06 levels in VASP, 4 runs (97 atoms): 199 to 274 s each on 16 vCPUs (AMD EPYC, Intel Xeon).", "r²SCAN optical spectrum in VASP, 4 runs (97 atoms): 908 to 1,388 s each on 16 vCPUs (AMD EPYC)."]}